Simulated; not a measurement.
{"formula": "Co3Ir5", "space_group": "C2/c", "property": "Mössbauer parameters", "of": {"nucleus": "193Ir"}, "method": {"name": "r²SCAN", "program": "dft", "known_error": "These runs use the DFT code's usual PAW data, as the ground state did."}, "notes": ["The hyperfine field rests on the calculated magnetic order, leaves out its orbital and dipolar parts, which can be as large, and isn't given as a value. It has hardly been tested at this nucleus, and may be several times off.", "Spin–orbit coupling is left out, which can move the gradients at and beside Ir. In our tests it moved some heavy elements' by next to nothing, and Bi's in Bi₂Se₃ by over half.", "The gradients are those of the magnetic state, whose order, uneven filling of the orbitals or slight distortion can give a site a gradient or an asymmetry that the structure's symmetry forbids.", "The remaining notes are on the crystal's structure and ground state.", "r²SCAN puts the magnetic metals Cr, Fe and Co too low in energy beside many of their compounds, so one that has been made can seem unstable, most of all where that element is among its competing phases.", "r²SCAN can give a metal moments that are too large, or that the real one lacks, and can choose the wrong order."], "structure": {"cell": {"a": 10.066, "b": 9.259, "c": 5.029, "beta": 116.16}, "sites": [["Co", "4e", 0, 0.0432, 0.25], ["Co", "8f", 0.1248, 0.289, 0.4964], ["Ir", "4e", 0, 0.5405, 0.25], ["Ir", "8f", 0.1223, 0.207, 0.0025], ["Ir", "8f", 0.2457, 0.0416, 0.7451]], "relaxed_in": "r²SCAN", "starting_structure": "a calculated one from the Alexandria database"}, "values": {"sites": {"Ir1": {"isomer_shift_mm_per_s": 0.43, "quadrupole_splitting_mm_per_s": 0.57, "Vzz_1e21_V_per_m2": 3.65, "asymmetry": 0.26, "Vzz_axis": "towards a neighbouring Ir", "contact_hyperfine_field_T": null}, "Ir2": {"isomer_shift_mm_per_s": 0.37, "quadrupole_splitting_mm_per_s": 0.51, "Vzz_1e21_V_per_m2": 3.25, "asymmetry": 0.3, "Vzz_axis": "at 60° to its shortest bond (to Co)", "contact_hyperfine_field_T": null}, "Ir3": {"isomer_shift_mm_per_s": 0.51, "quadrupole_splitting_mm_per_s": 0.88, "Vzz_1e21_V_per_m2": 5.23, "asymmetry": 0.73, "Vzz_axis": "at 76° to its shortest bond (to Co)", "contact_hyperfine_field_T": null}}, "mean_isomer_shift_mm_per_s": 0.44}, "ground_state": {"method": "r²SCAN", "program": "dft", "energy_above_hull_meV_per_atom": 42, "magnetic_order": "ferromagnetic"}, "notes_on_the_results": {"notes": ["The parameters are for atoms at rest. Velocities are for the γ ray of 73 keV. The splitting has the sign of eQVzz, for the ground level's tabulated quadrupole moment Q of +751 mb (Stone, IAEA, INDC(NDS)-0833, 2021). A site's number counts its element's sites in the structure's order.", "At Ir1 the calculation gives a contact hyperfine field of −41.7 T, counted as positive along the crystal's net spin moment.", "At Ir2 the calculation gives a contact hyperfine field of −78.1 T, counted as positive along the crystal's net spin moment.", "At Ir3 the calculation gives a contact hyperfine field of −46.7 T, counted as positive along the crystal's net spin moment.", "By Löwdin's projections in the DFT code, Ir1's d orbitals hold 7.92 electrons, and dxy + dx²−y² − (dxz + dyz)/2 − dz² is +0.11, with z along the axis of Vzz; Ir2's d orbitals hold 7.97 electrons, and dxy + dx²−y² − (dxz + dyz)/2 − dz² is +0.02, with z along the axis of Vzz; Ir3's d orbitals hold 7.92 electrons, and dxy + dx²−y² − (dxz + dyz)/2 − dz² is −0.06, with z along the axis of Vzz. These counts move charge from anions to cations, so they compare only between sites with like neighbours, and to about 0.03 electron. A positive imbalance makes Vzz more positive, but uneven p orbitals, which aren't counted, often outweigh it.", "The isomer shift is against Ir metal, from the density at the nucleus by a straight line that is fitted to the measured shifts of 7 sites. So few sites make the known error itself unsure, and five of them are complex ions, which we calculated in salts of our own choice."]}, "run_times": {"this_property": ["r²SCAN single point with electric field gradients (16 atoms, 936 k-points, spin-polarised): 2.3 min on 16 vCPUs (Intel Xeon).", "r²SCAN single point with electric field gradients on a coarser k-mesh as a check (16 atoms, 486 k-points, spin-polarised): 95 s on 16 vCPUs (Intel Xeon).", "r²SCAN single point (16 atoms, 480 k-points, spin-polarised): 2.2 min on 16 vCPUs (AMD EPYC).", "Together these used 97 vCPU-minutes."]}}